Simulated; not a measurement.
{"formula": "Sr4MgAg", "space_group": "P2_1/m", "property": "plasma frequency and Fermi velocity", "method": {"name": "r²SCAN", "program": "The DFT code and BoltzTraP2 26.3.1", "known_error": "In our tests on 28 metals, its plasma frequencies missed the measured ones by 13% in the median and were mostly too high, most of all in the magnets Fe and FeSn, at 1.7 and 2.6 times the measured."}, "notes": ["BoltzTraP2 interpolated the bands from 2398 irreducible k-points. The sums over the Fermi surface are at 300 K, without spin–orbit coupling. The plasma frequency is Drude's, unscreened. All electrons are taken to have one mean free path λ, which isn't calculated. Correlations that make electrons heavier are left out.", "These are the figures of the magnetic order that is given, and can change much with that order."], "structure": {"cell": {"a": 6.483, "b": 8.07, "c": 9.681, "beta": 101.54}, "sites": [["Sr", "2e", 0.1338, 0.25, 0.0583], ["Sr", "2e", 0.7857, 0.25, 0.6354], ["Sr", "4f", 0.329, 0.512, 0.7506], ["Mg", "2e", 0.2238, 0.25, 0.4268], ["Ag", "2e", 0.6249, 0.25, 0.9592]], "relaxed_in": "r²SCAN", "starting_structure": "a calculated one from the Alexandria database"}, "values": {"plasma_frequency_eV": 2.31, "rms_fermi_velocity_1e5_m_per_s": 3.24, "resistivity_times_mean_free_path_1e-16_ohm_m2": 32.4, "lowest_plasma_frequency_eV": 2.01, "highest_plasma_frequency_eV": 2.51, "resistivity_times_mean_free_path_along_best_axis_1e-16_ohm_m2": 27.2, "resistivity_times_mean_free_path_along_worst_axis_1e-16_ohm_m2": 39.8, "spin_polarisation_of_current_percent": -4}, "ground_state": {"method": "r²SCAN", "program": "dft", "energy_above_hull_meV_per_atom": null, "magnetic_order": "ferrimagnetic", "kind_of_order_is_decided_in_this_method": false}, "notes_on_the_results": {"notes": ["The plasma frequency is 2.51 eV along b, 2.37 at 20° from [101] and 2.01 at 3° from [10−1], with a root mean square of 2.31.", "The resistivity times λ is 27.2 × 10⁻¹⁶ Ω m² along b, 32.6 at 24° from the normal to the bc plane and 39.8 at 6° from [10−1], with a harmonic mean of 32.4.", "The mean plasma frequency is 1.60 eV for the majority spin and 1.67 eV for the minority spin, which add in squares. In these sums the two spins have 0.38 and 0.42 states per eV and atom, with root-mean-square velocities of 3.26 and 3.23 × 10⁵ m/s. With one relaxation time, the current's spin polarisation is 4%, in favour of the minority spin.", "The remaining notes are on the crystal's structure and ground state.", "The magnetic order is undecided, since the lowest states are too close to rank with confidence. The spin density's absolute value adds up to 1.36 μB per formula unit, and the moments within atomic spheres, without their signs, to 0.11. Before it's relaxed, this state lies 3.6 meV per atom below the one without spin, and 3.4 on a finer k-mesh. DFT often gives a metal weak moments that the real one lacks, so this one's may not be real.", "The lowest antiferromagnetic state lies 1.2 meV per atom above this one, with the full k-points and before either is relaxed.", "The energy above the hull has no value, since the competing phases weren't searched for spins that no one atom holds, which could lower them too."]}, "run_times": {"this_property": ["r²SCAN single point with band energies (12 atoms, 192 k-points, bands at 52 k-points, spin-polarised): 5.4 min on 4 vCPUs (Intel Xeon).", "r²SCAN single point with band energies, 12 runs (12 atoms, 192 k-points, spin-polarised): from 1.7 min to 5.5 min (both of those: bands at 320 k-points) on 16 vCPUs (Intel Xeon), summing to 33 min.", "BoltzTraP2, band interpolation and Boltzmann transport, 5 runs (12 atoms): from 3 s (17 bands, 52 irreducible k-points) to 60 s (18 bands, 2,398 irreducible k-points) on 4 vCPUs, summing to 85 s.", "Together these used 9.1 vCPU-hours."]}}